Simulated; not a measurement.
{"formula": "CrMn2Rh", "space_group": "P4/mmm", "property": "plasma frequency and Fermi velocity", "method": {"name": "r²SCAN", "program": "The DFT code and BoltzTraP2 26.3.1", "known_error": "In our tests on 28 metals, its plasma frequencies missed the measured ones by 13% in the median and were mostly too high, most of all in the magnets Fe and FeSn, at 1.7 and 2.6 times the measured."}, "notes": ["BoltzTraP2 interpolated the bands from 315 irreducible k-points. The sums over the Fermi surface are at 300 K, without spin–orbit coupling. The plasma frequency is Drude's, unscreened. All electrons are taken to have one mean free path λ, which isn't calculated. Correlations that make electrons heavier are left out.", "These are the figures of the magnetic order that is given, and can change much with that order.", "The remaining notes are on the crystal's structure and ground state.", "r²SCAN puts the magnetic metals Cr, Fe and Co too low in energy beside many of their compounds, so one that has been made can seem unstable, most of all where that element is among its competing phases.", "r²SCAN can give a metal moments that are too large, or that the real one lacks, and can choose the wrong order.", "r²SCAN's large moments on Mn made several metals' volumes over 5% too large in our tests."], "structure": {"cell": {"a": 4.169, "c": 3.237}, "sites": [["Cr", "1a", 0, 0, 0], ["Mn", "2e", 0, 0.5, 0.5], ["Rh", "1c", 0.5, 0.5, 0]], "relaxed_in": "r²SCAN", "starting_structure": "a calculated one from the Alexandria database"}, "values": {"plasma_frequency_eV": 3.77, "rms_fermi_velocity_1e5_m_per_s": 5.16, "resistivity_times_mean_free_path_1e-16_ohm_m2": 19.0, "lowest_plasma_frequency_eV": 3.32, "highest_plasma_frequency_eV": 4.54, "resistivity_times_mean_free_path_along_best_axis_1e-16_ohm_m2": 12.6, "resistivity_times_mean_free_path_along_worst_axis_1e-16_ohm_m2": 25.3, "spin_polarisation_of_current_percent": 25}, "ground_state": {"method": "r²SCAN", "program": "dft", "energy_above_hull_meV_per_atom": 7, "magnetic_order": "ferrimagnetic"}, "notes_on_the_results": {"notes": ["The plasma frequency is 3.32 eV in the ab plane and 4.54 along c, with a root mean square of 3.77.", "The resistivity times λ is 25.3 × 10⁻¹⁶ Ω m² in the ab plane and 12.6 along c, with a harmonic mean of 19.0.", "The mean plasma frequency is 2.99 eV for the majority spin and 2.31 eV for the minority spin, which add in squares. In these sums the two spins have 0.20 and 0.09 states per eV and atom, with root-mean-square velocities of 4.96 and 5.57 × 10⁵ m/s. With one relaxation time, the current's spin polarisation is 25%, in favour of the majority spin.", "The remaining notes are on the crystal's structure and ground state.", "The crystal lies 7 meV per atom above another structure of this formula, one built by analogy with a form of CrMn₂Co, in space group Fm-3m."]}, "run_times": {"this_property": ["r²SCAN single point with band energies, 3 runs (4 atoms, 3,718 k-points, spin-polarised): from 9 s (bands at 315 k-points) to 16 s (bands at 320 k-points) on 16 vCPUs (AMD EPYC), summing to 37 s.", "BoltzTraP2, band interpolation and Boltzmann transport, 2 runs (4 atoms): 11 s (10 bands, 135 irreducible k-points) and 15 s (11 bands, 315 irreducible k-points) on 4 vCPUs (AMD EPYC).", "Together these used 12 vCPU-minutes."]}}